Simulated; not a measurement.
{"formula": "Ni5As", "space_group": "C2/m", "property": "magnetic ground state among collinear orders", "method": {"name": "r²SCAN", "program": "dft", "known_error": "On metals of V to Ni other than oxides and halides in our tests, it told rightly whether a magnet has a net moment or is an antiferromagnet in 82 of 96, made strong magnets' net moments 14% too large on average, and gave moments to 13 of 22 that have no magnetic order. Its competing phases and elements may have used any of our builds. Put on one zero, their energies agreed within 0.13 meV per atom in nine of ten, but about one magnetic run in fifty ended in another state."}, "notes": ["The moments are spins alone, and a site's is that within a sphere whose radius is about 0.4 of its atom's shortest bond.", "A label such as Ni2 counts that element's sites, in the structure's order.", "Plain r²SCAN's moments in the antiferromagnetic metals that we tested were about right where the measured ones are large, but 1 to 2 μB too high where those are about 2 μB or less. Plain r²SCAN also gives moments, small or large, to many metals that have no magnetic order."], "caution": "Some of these results are doubtful; see the notes after them.", "structure": {"cell": {"a": 5.042, "b": 6.981, "c": 7.563, "beta": 95}, "sites": [["Ni", "4g", 0, 0.2041, 0], ["Ni", "4i", 0.2552, 0, 0.5104], ["Ni", "4i", 0.3176, 0, 0.8463], ["Ni", "8j", 0.019, 0.2412, 0.6662], ["As", "4i", 0.2396, 0, 0.1942]], "relaxed_in": "r²SCAN", "starting_structure": "a calculated one, made by putting other elements into a structure from the Materials Project or the Crystallography Open Database and relaxing it with the learned potential PET-OMat"}, "values": {"magnetic_order": "antiferromagnetic", "kind_of_order_is_decided_in_this_method": false, "net_moment_μB_per_formula_unit": 0.0, "site_moments_μB": {"Ni2": [0.53, -0.53], "Ni3": [0.25, -0.25], "Ni4": [0.34, -0.34]}, "list_of_orders": [{"order": "the ground state's order (spins opposed in none of the Ni2–Ni2 pairs at 2.49 Å, all of the Ni3–Ni3 pairs at 2.84 Å and none of the Ni2–Ni2 pairs at 3.49 Å)", "energy_meV_per_magnetic_atom": -2.9}, {"order": "parallel spins", "energy_meV_per_magnetic_atom": 0}, {"order": "spins opposed in none of the Ni2–Ni2 pairs at 2.49 Å and all at 3.49 Å (0.4 μB on only 1/4 of the Ni)", "energy_meV_per_magnetic_atom": 0.6}]}, "ground_state": {"method": "r²SCAN", "program": "dft", "energy_above_hull_meV_per_atom": 63}, "notes_on_the_results": {"notes": ["By their coarse meshes of k-points, the list's energies can be several meV off.", "The magnetic order is undecided, since the lowest states are too close to rank with confidence. One of them has a net moment of 1.2 μB per formula unit, and the values are for another. Spins are parallel out to 5.04 Å, and opposed in all of the Ni4–Ni4 pairs at 5.07 Å and in all at 5.37 Å. That leaves out the Ni atoms with smaller moments. The spins form (001) layers 1.2 to 5.0 Å apart, three up and three down. DFT often gives a metal weak moments that the real one lacks, so this one's may not be real.", "This is the lowest state found from 29 collinear starts. The list's distances and energies, per magnetic atom, are from rougher runs with fewer k-points, on the structure relaxed from parallel spins. With the full k-points, and relaxed only where that promised a gain, this state lies 2.4 meV per magnetic atom below parallel spins. Relaxing this order promised next to no gain, so its structure is the one to which the parallel start relaxed. The list leaves out further states, from +2.3 up. The atoms that count as magnetic here are 3/5 of the Ni."]}}